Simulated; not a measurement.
{"formula": "TiNb6Mo", "space_group": "Cmmm", "property": "orbital make-up of the electronic states", "method": {"name": "r²SCAN, with Löwdin's projections of the states", "program": "our DFT code", "known_error": "In our tests on 61 crystals, our DFT code and VASP agreed within 0.05 eV on a centre and 1 point on a share nine times in ten, but another choice of orbitals often changes a share by 10 to 60% of itself, and typically moves a centre by 0.1 eV, or by 0.3 for an early metal's d and 0.7 for a metal's p."}, "notes": ["Our DFT code projects the states on free atoms' orbitals, made orthogonal by Löwdin's method, and our own script averages over energy, so counts and shares are approximate.", "A shell's centre is the mean energy of the middle 80% of its filled states, over all its element's atoms, and its marks are the means around their 10% and 90% points. Its count includes its share of the bonds, so a formally empty shell has one too.", "Energies are from the Fermi level, and states are counted down to −17 eV. A shell may have gaps between its marks, so its centre is a mean and needn't be a level. Weight in a distant band can pull a mark far out, and the centre too.", "Densities of states are of both spins, and are converged to about 5%, except beside narrow peaks and in dips. Those at the Fermi level are averaged over about 0.1 eV, so beside a steep edge they take in its tail.", "The rest of the states lies in shells that aren't named, such as most elements' outer s, or in no orbital, as between the atoms. Most metals' empty p shells aren't projected on, so their neighbours' counts and shares take in part of that weight."], "caution": "The crystal's structure or ground state is in some doubt; see the notes after the results.", "structure": {"cell": {"a": 6.588, "b": 9.237, "c": 4.615}, "sites": [["Ti", "2a", 0, 0, 0], ["Nb", "4e", 0.25, 0.25, 0], ["Nb", "4h", 0.2622, 0, 0.5], ["Nb", "4j", 0, 0.2423, 0.5], ["Mo", "2b", 0.5, 0, 0]], "relaxed_in": "r²SCAN", "starting_structure": "a calculated one from the Alexandria database"}, "values": {"filled_shells": {"Ti 3d": {"electrons_per_atom": 2.7, "centre_eV": -1.3, "lower_mark_eV": -3.0, "upper_mark_eV": -0.2}, "Nb 4d": {"electrons_per_atom": 4.3, "centre_eV": -1.74, "lower_mark_eV": -3.4, "upper_mark_eV": -0.4}, "Mo 4d": {"electrons_per_atom": 5.3, "centre_eV": -1.88, "lower_mark_eV": -3.4, "upper_mark_eV": -0.5}}, "states_at_the_fermi_level_per_eV_per_atom": 1.21, "mean_states_per_eV_per_atom_in_ranges_from_the_fermi_level": {"−1.5 to 0 eV": 1.38, "−0.3 to 0 eV": 1.37, "0 to 0.3 eV": 1.12, "0 to 1.5 eV": 0.69}, "shares_at_the_fermi_level_percent": {"Nb 4d": 62, "Ti 3d": 17, "Mo 4d": 6, "the rest": 15}, "states_at_the_fermi_level_per_eV_per_atom_of_its_element": {"Ti 3d": 1.67, "Nb 4d": 0.99, "Mo 4d": 0.63}}, "ground_state": {"method": "r²SCAN", "program": "our DFT code", "energy_above_hull_meV_per_atom": 19, "magnetic_order": "antiferromagnetic", "kind_of_order_is_decided_in_this_method": false}, "notes_on_the_results": {"notes": ["Within 1.5 eV of the Fermi level the density of states, per eV and atom and averaged over about 0.1 eV, is highest (1.61) at the lower end of that range. Within 1.5 eV of the Fermi level it is lowest (0.39) at +0.90 eV.", "The remaining notes are on the crystal's structure and ground state.", "The magnetic order is undecided, since the lowest states are too close to rank with confidence. DFT often gives a metal weak moments that the real one lacks, so this one's may not be real."]}, "run_times": {"this_property": ["Our DFT code, r²SCAN single point with density of states (16 atoms, 196 k-points, 1,008-point k-mesh for the density of states, spin-polarised): 89 s on 16 vCPUs (Intel Xeon)."]}}